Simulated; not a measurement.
{"formula": "CaBi2(O2)(PO4)2", "space_group": "Fdd2", "property": "Bader charges", "method": {"name": "r²SCAN, with Bader's analysis of the density", "program": "our DFT code", "known_error": "In our tests on over 100 crystals, our DFT code's and VASP's mean charges of an element differed by 0.01 e in the median, and by about 0.3 e at most, in perchlorates, where our DFT code's match a calculation with all the electrons."}, "notes": ["Sites are numbered by element in the order of the structure's list, and are given only where an element's atoms differ by 0.05 e or more.", "A Bader charge is not an oxidation state: in a salt it's usually smaller, and in an alloy it also counts how the atoms share the space.", "Our own script averages the atoms' charges, and gives any maximum of the density on a bond between two like atoms of a non-metal or metalloid to those atoms.", "The values leave out spin–orbit coupling.", "The remaining notes are on the crystal's structure and ground state.", "The gap in r²SCAN is typically 20 to 30% too narrow, by our tests.", "With spin–orbit coupling a gap in r²SCAN is usually too narrow, so it needn't be nearer the real one than the gap without."], "values": {"mean_charges_e": {"Ca": 1.68, "Bi": 2.09, "P": 3.87, "O": -1.36}, "charges_of_unlike_sites_e": {"O1": -0.67, "O2": -1.54, "O3": -1.53, "O4": -1.5, "O5": -1.55}, "mean_basin_volumes_Å3": {"Ca": 12.9, "Bi": 18.0, "P": 2.8, "O": 16.0}}, "structure": {"cell": {"a": 13.73, "b": 15.529, "c": 8.066}, "sites": [["Ca", "8a", 0, 0, 0], ["Bi", "16b", 0.1198, 0.1256, 0.5861], ["P", "16b", 0.0143, 0.3047, 0.4495], ["O", "16b", -0.0036, 0.4535, 0.9493], ["O", "16b", 0.0128, 0.1231, 0.8272], ["O", "16b", 0.0266, 0.3507, 0.6186], ["O", "16b", 0.0693, 0.2622, 0.9673], ["O", "16b", 0.1072, 0.2567, 0.3993]], "relaxed_in": "r²SCAN", "starting_structure": "a calculated one from the Alexandria database"}, "ground_state": {"method": "r²SCAN", "program": "our DFT code", "energy_above_hull_meV_per_atom": 125, "magnetic_order": "none"}, "run_times": {"this_property": ["Our DFT code, r²SCAN single point with Bader charges (30 atoms, 96 k-points): 30 s on 16 vCPUs (AMD EPYC)."]}}